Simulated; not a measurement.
{"formula": "Y2V2O7", "space_group": "Fd-3m", "property": "magnetocrystalline anisotropy and orbital moments", "method": {"name": "r²SCAN with spin–orbit coupling, by second variation with a local stand-in for r²SCAN's exchange–correlation kernel in the spins' response", "program": "dft", "known_error": "On insulators with first-row d³ or high-spin d⁵ ions in our tests, it missed the measured anisotropy by up to 0.35 meV per magnetic atom."}, "notes": ["The finest k-mesh has 216 points, with 141 empty bands and a smearing of 0.1 eV.", "By its cubic symmetry the crystal has no anisotropy of second order.", "The remaining notes are on the crystal's structure and ground state.", "r²SCAN+U can choose the wrong magnetic order, or give one to a crystal that really has none.", "A U can give moments to a compound with one d electron that really has none, as it does the metal SrVO₃, and VO₂, whose ions really pair."], "caution": "Some of these results are doubtful; see the notes after them.", "structure": {"origin_choice": 2, "cell": {"a": 10.002}, "sites": [["Y", "16c", 0, 0, 0], ["V", "16d", 0.5, 0.5, 0.5], ["O", "8a", 0.125, 0.125, 0.125], ["O", "48f", 0.4201, 0.125, 0.125]], "relaxed_in": "r²SCAN+U (U = 1 eV on V)", "starting_structure": "a calculated one from the Materials Project"}, "values": {"anisotropy_constant_MJ_per_m3": null}, "ground_state": {"method": "r²SCAN+U", "program": "dft", "energy_above_hull_meV_per_atom": 40, "magnetic_order": "ferromagnetic"}, "notes_on_the_results": {"notes": ["None of the figures below is given as a value, since r²SCAN loses the gap that the crystal has in its ground state.", "Spin–orbit coupling is added to the collinear state by second variation. In r²SCAN the spin moments within atomic spheres are V 0.84 μB. This calculation leaves out the U, so its moments and gap differ from the ground state's. The net spin moment gives μ₀M = 0.19 T.", "Orbital moments within atomic spheres, in second variation, with the spins along a, and positive where parallel to the atom's spin: V −0.020 μB.", "The remaining notes are on the crystal's structure and ground state.", "Learned potentials relaxed some other structures of this formula and put them higher, and DFT didn't calculate them, so one may still be lower."]}, "run_times": {"this_property": ["r²SCAN single point with force-theorem magnetic anisotropy (22 atoms, 4×4×4 k-mesh, spin-polarised): 27 s on 4 vCPUs (AMD EPYC).", "r²SCAN single point with force-theorem magnetic anisotropy (22 atoms, 6×6×6 k-mesh, spin-polarised): 20 s on 16 vCPUs (AMD EPYC).", "Together these used 7.1 vCPU-minutes."]}}